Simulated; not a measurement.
{"formula": "LaLuO3", "space_group": "Pnma", "property": "point defect", "of": {"defect": "interstitial H"}, "method": {"name": "DD-RSH-CAM supercell at one k-point, with the atoms held where r²SCAN left them after a search in PBEsol, and corrected for its size", "program": "VASP 6.6.1, with our DFT code for the band gap and the permittivities, and pydefect 0.10.1 for the correction", "known_error": "Hydrogen's levels were 0.13 eV from measured ones on average in eight semiconductors, though in wide gaps it came out deep where a shallow state is also seen."}, "notes": ["Charges from +1 to −3 were calculated, in a supercell of 80 atoms whose images lie 11.6 Å apart. There, at one mean-value k-point, away from Γ, VASP relaxed 19 defect structures with PBEsol, and then, with r²SCAN, the best at each charge that the defect held. A relaxation stops, often at its first step in the second functional, once it is predicted to gain under 4 meV more in the first or 8 meV in the second, and that gain is counted. One that runs out of steps may have up to 50 meV left. The size correction (after Kumagai and Oba) uses a static permittivity of 27 to 39 by axis.", "The study in r²SCAN has these doubts. A charge more negative than −1 would be unusual for this defect, and isn't counted. Its last electrons may be trapped on the host's atoms beside it. Whether a charge more negative than −1 is stable isn't known, since that turns on an energy that this method can't give. The hybrid ran only on its structures, so a level beside a charge of −2 isn't settled here either.", "Only its likeliest places were calculated, so a lower one may have been missed. Only the nearest neighbours are listed, so longer bonds may be left out.", "In our tests on nine oxides of Zn, Cd or main-group metals, DD-RSH-CAM's gap was always wider than the measured one, by 0.7 eV on average. So this gap may be too wide, and levels may lie nearer one edge or both than is given.", "The remaining notes are on the crystal's structure and ground state.", "The gap in r²SCAN is typically 20 to 30% too narrow, by our tests."], "caution": "Some of these results are doubtful; see the notes after them.", "values": {"host_band_gap_eV": 7.59, "stable_charges": [1, -1], "further_charges_may_be_stable": true, "transition_levels": [{"charges": "+1/-1", "above_valence_band_eV": 4.57, "below_conduction_band_eV": 3.02}]}, "structure": {"cell": {"a": 6.009, "b": 8.373, "c": 5.818}, "sites": [["La", "4c", 0.0491, 0.25, 0.4856], ["Lu", "4a", 0, 0, 0], ["O", "4c", 0.4498, 0.25, 0.62], ["O", "8d", 0.1963, 0.5637, 0.6947]], "relaxed_in": "r²SCAN", "starting_structure": "a calculated one from the Materials Project"}, "ground_state": {"method": "r²SCAN", "program": "our DFT code", "energy_above_hull_meV_per_atom": 0, "magnetic_order": "none"}, "notes_on_the_results": {"notes": ["VASP then ran DD-RSH-CAM on five of the defect's structures and on the perfect cell, with the atoms held. Those are the states that were stable in r²SCAN or might become so, and the hybrid hasn't tested any other charge. The valence-band top is the perfect cell's highest level, moved by r²SCAN's step from its k-point to the true top, and the gap of 7.6 eV is DD-RSH-CAM's by our DFT code. DD-RSH-CAM's share of exact exchange falls from 100% at short range to 23% at long range, which is the inverse of the crystal's electronic permittivity, and is half way between at 0.3 Å.", "As the Fermi level rises through the gap, the defect's charge seems to go from +1 to −1, then −2, then −3. (+1/−1) lies 4.57 eV above the valence-band top and 3.02 eV below the conduction-band bottom. It takes more than one electron at once (negative U), and there the charge 0 lies 1.63 eV higher. (−1/−2) isn't settled, and came out 6.50 eV above the valence-band top and 1.09 eV below the conduction-band bottom. (−2/−3) isn't settled, and came out 6.82 eV above the valence-band top and 0.77 eV below the conduction-band bottom.", "Counting from the valence-band top, the study from r²SCAN's energies, in HSE06's gap of 6.4 eV, has (+1/−1) at 3.58 eV; (−1/−2) at 5.46 eV; (−2/−3) at 5.73 eV. That puts (+1/−1) 2.78 eV, (−1/−2) 0.90 eV and (−2/−3) 0.63 eV below HSE06's conduction-band bottom. Not all of that study's levels are settled.", "At a charge of +1, it has 1 O at 0.97 Å. At a charge of −1, it has 2 Lu at 2.21 to 2.28 Å, 3 O at 2.28 to 2.36 Å and 2 La at 2.37 to 2.46 Å. At a charge of −2, with one unpaired electron and 62% of the atoms' spin on one La and one Lu, it has 2 Lu at 2.16 Å, 3 O at 2.33 to 2.39 Å and 2 La at 2.44 Å, and one O atom has moved 0.9 Å away from it. At a charge of −3, it has 2 Lu at 2.10 Å, 3 O at 2.32 to 2.45 Å and 2 La at 2.41 to 2.51 Å, and one O atom has moved 1.1 Å away from it.", "Much of the conduction-band bottom lies on La, whose 4f levels r²SCAN misplaces, so the defect's levels are less sure than usual."]}, "run_times": {"this_property": ["Our DFT code, r²SCAN DFPT permittivity and Born charges with their ground state (20 atoms, 36 k-points, further k-points of its own for the field's response): 15 s on 16 vCPUs (AMD EPYC).", "Our DFT code, RPA@r²SCAN dielectric matrix at one q-point with its ground state (20 atoms, 2 k-points, 1,221 empty bands, 150 eV screening cutoff): 33 s on 16 vCPUs (AMD EPYC).", "Our DFT code, DD-RSH-CAM single point (20 atoms, 24 k-points): 97 s on 16 vCPUs (AMD EPYC).", "Our DFT code, DD-RSH-CAM's screened stand-in single point with band energies (20 atoms, 24 k-points, bands at 1 k-point): 2.0 min on 16 vCPUs (AMD EPYC).", "Our DFT code, r²SCAN single point (20 atoms, 36 k-points): 9 s on 4 vCPUs (Intel Xeon 6975P-C).", "Our DFT code, HSE06 single point with band energies (20 atoms, 24 k-points, bands at 1 k-point): 79 s on 16 vCPUs (AMD EPYC).", "Our DFT code, r²SCAN single point with band energies (20 atoms, 64 k-points, bands at 4 k-points): 56 s on 4 vCPUs (Intel Xeon).", "Our DFT code, r²SCAN DFPT Γ-point phonons, permittivity and Born charges with their ground state (20 atoms, 36 k-points, further k-points of its own for the field's response): 2.8 min on 4 vCPUs (Intel Xeon 6975P-C).", "pydefect, finite-size charge corrections, 25 runs: 2 to 6 s each on 4 vCPUs, summing to 74 s.", "Its runs, timed or not, include those on the perfect crystal, and the semilocal search for the defect's structures."]}}